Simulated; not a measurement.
{"formula": "MoCrCo2", "space_group": "P4/mmm", "property": "optical response and colour of a metal", "method": {"name": "r²SCAN", "program": "dft", "known_error": "In our tests on 21 metals, its reflectance near 633 nm missed the measured one by 4 percentage points in the median, but by 19 to 28 in copper, TiN and AuAl₂, and in an earlier test by 38 in VN."}, "notes": ["The spectrum is that of independent particles, without local fields or spin–orbit coupling. The free electrons' damping isn't calculated, but taken as 0.1 eV. The transitions between bands are smeared by 0.1 eV, and their lifetimes, which would smooth peaks and dips, are left out.", "A reflectance is a flat surface's at normal incidence, and the colour is that of its mirror reflection in daylight. They and ε are means over polarisations. The film is free-standing and has that mean ε, and the sunlight is AM1.5G. The sphere is far smaller than the wavelength, and a value for a range is a mean over photon energy.", "These are the figures of the magnetic order that is given, and can change much with that order. The plasma energy and colour can be far off if the moments are false.", "The lowest plasmon is taken as the first energy at which ε₁ rises through zero with an ε₂ under 2, or under 5 if that zero is sharp. The strongest peak of energy loss can lie far higher. Over 8 eV ε₁ often grazes zero, so the plasmon can be many eV wide, and another zero could have counted. Its energy hasn't been tested against measurement.", "The remaining notes are on the crystal's structure and ground state.", "r²SCAN puts the magnetic metals Cr, Fe and Co too low in energy beside many of their compounds, so one that has been made can seem unstable, most of all where that element is among its competing phases.", "r²SCAN can give a metal moments that are too large, or that the real one lacks, and can choose the wrong order."], "structure": {"cell": {"a": 3.706, "c": 3.57}, "sites": [["Mo", "1a", 0, 0, 0], ["Cr", "1c", 0.5, 0.5, 0], ["Co", "2e", 0, 0.5, 0.5]], "relaxed_in": "r²SCAN", "starting_structure": "a calculated one from the Alexandria database"}, "values": {"unscreened_plasma_energy_of_free_electrons_eV": 5.24, "least_unscreened_plasma_energy_over_polarisations_eV": 4.77, "polarisation_of_plasmon_and_onset": "across c", "lowest_plasmon_eV": 9.67, "interband_onset_eV": null, "reflectance_percent": {"450 nm": 63, "550 nm": 62, "633 nm": 63, "650 nm": 63}, "permittivity_at_633_nm": {"ε1": 1.2, "ε2": 38}, "interband_ε2": {"0.5 eV": 52, "0.75 eV": 35, "1 eV": 39, "1.25 eV": 43, "1.5 eV": 48, "2 eV": 37, "3 eV": 28, "5 eV": 7.9}, "colour_CIELAB": {"L*": 83, "a*": 1, "b*": -1, "C*": 1}, "sunlight_absorbed_by_an_opaque_piece_percent": 36, "daylight_through_a_10_nm_film_percent": 11, "width_of_hyperbolic_range_eV": 0.0, "absorption_of_a_small_sphere_in_water_um2_per_um3": {"400 to 700 nm": 7.9, "700 to 1350 nm": 3.0}, "mean_interband_ε2_from_800_to_2500_nm": 42}, "ground_state": {"method": "r²SCAN", "program": "dft", "energy_above_hull_meV_per_atom": 195, "magnetic_order": "ferrimagnetic"}, "notes_on_the_results": {"notes": ["The free electrons' plasma energy is 5.24 eV (5.5 across c and 4.8 along c). The plasmon is given for light polarised across c, where the crystal conducts best. That polarisation's ε₁ first rises through zero at 0.87 eV, but with an ε₂ of 42 that is too damped to count as a plasmon. The lowest zero that is sharp, or has little loss, is the plasmon at 9.67 eV.", "Up to 8 eV, the mean ε₂ of the transitions between bands has a local peak of 48 at 1.4 eV. For light polarised across c, the ε₂ of the transitions between bands is already over 1 at 0.3 eV, the lowest energy that is looked at, so no onset is given. A clear window, in which it stays under 1 just above the plasmon, is looked for only where the plasmon lies under 5 eV.", "At 633 nm, by axis, ε is 3.8 + 39i across c and −3.9 + 37i along c. Depending on the polarisation, it reflects 62% across c and 65% along c, a contrast of 2 points by the unrounded values.", "The absorption of a small sphere of it in water has no strong, clear peak between 0.5 and 5 eV, but rises to 51 μm² per μm³ by 5 eV. The sphere's plasmon needs ε₁ near −3.5 and a small ε₂.", "From 1.61 eV to 2.41 eV, ε₁ is negative for one polarisation and positive for another, and that is the widest of several such stretches. But to count as hyperbolic it has to be larger in size than ε₂ in both, and no such range is 0.05 eV wide. Within that stretch it comes nearest at 1.95 eV, where ε is 4.0 + 39i across c and −3.8 + 37i along c."]}, "run_times": {"this_property": ["r²SCAN single point with independent-particle optics (8 atoms, 968 k-points, 484-point k-mesh for the optics, 137 bands, k·p interpolation between the k-points, spin-polarised): 4.0 min on 4 vCPUs (Intel Xeon)."]}}